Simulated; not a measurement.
{"formula": "NH4Cl", "space_group": "P-43m", "property": "relaxed structure and ground state", "method": {"name": "r²SCANh", "program": "dft", "in_general": "The crystal is relaxed with density functional theory in a plane-wave PAW code, using r²SCANh, a hybrid of r²SCAN with a tenth of exact exchange, with spin. DFT starts from a learned potential's guess (PET-MAD or PET-OMat) where that lies near the starting structure, and from the starting structure too where the guess goes far. A few collinear magnetic orders are tried wherever a moment survives, and the relaxation keeps the starting symmetry unless such an order lowers it. All this is at 0 K, for perfectly ordered crystals, without zero-point energy, spin–orbit coupling, a Hubbard U or long-range dispersion forces. Here r²SCAN relaxes each crystal first and searches its magnetic orders. r²SCANh then relaxes it again on a coarser k-mesh, and its energy is corrected to the usual mesh by the change that r²SCAN shows between the two. That leaves an error of about 2 meV per atom in an insulator, and up to 20 in a metal. Where both functionals give a crystal no moments and a gap of over 0.15 eV, and r²SCAN shows that the coarser mesh displaces its structure, that is corrected in the same way.", "caveats": ["At room temperature it is cubic, with its NH₄ ions in two orientations at random. This is the cubic form that it takes when cold, in which they all have the same."]}, "values": {"volume_Å3_per_atom": 9.37, "density_g_per_cm3": 1.58, "formation_energy_eV_per_atom": -0.673, "band_gap_eV": 6.47, "least_direct_gap_eV": 6.47, "magnetic_order": "none"}, "structure": {"cell": {"a": 3.831}, "sites": [["N", "1a", 0, 0, 0], ["H", "4e", 0.155, 0.155, 0.155], ["Cl", "1b", 0.5, 0.5, 0.5]], "relaxed_in": "r²SCANh", "starting_structure": "a calculated one from the Materials Project", "before_relaxation": {"space_group": "P-43m", "cell": {"a": 3.809}, "sites": [["N", "1a", 0, 0, 0], ["H", "4e", 0.1567, 0.1567, 0.1567], ["Cl", "1b", 0.5, 0.5, 0.5]]}}, "notes_on_the_results": {"notes": ["Relaxed NH₄Cl: space group P-43m, 6 atoms in the primitive cell, 9.37 Å³ per atom, 1.58 g/cm³", "Neighbours: N has 4 H at 1.03 Å. H has 1 N at 1.03 Å, and faces 1 Cl at 2.29 Å (N–H···Cl 180°). Cl has 4 H at 2.29 Å.", "The strongest bonds, judged by their lengths, form separate NH₄ groups and single Cl atoms, and the shortest contact between those is H–Cl at 2.29 Å. Between atoms other than H it is N–Cl at 3.32 Å.", "Formation energy: −0.673 eV per atom, from N₂ molecules, H₂ molecules and Cl₂ molecules.", "Magnetism: no moments.", "r²SCAN had relaxed the crystal to 9.38 Å³ per atom.", "Band gap (r²SCANh): 6.47 eV, direct, at Γ. On this structure r²SCAN's gap is 5.73 eV, and direct."]}, "run_times": {"this_calculation": ["r²SCAN single point, 3 runs (6 atoms): from 3 s (686 k-points) to 6 s (256 k-points, spin-polarised) on 4 vCPUs (Intel Xeon), summing to 12 s.", "r²SCAN relaxation, 2 runs (6 atoms): 4 s (256 k-points, 6 steps) and 5 s (686 k-points, 2 steps) on 4 vCPUs.", "r²SCANh relaxation (6 atoms, 54 k-points, 4 steps): 6 s on 16 vCPUs (AMD EPYC).", "r²SCAN single point with band energies, 2 runs (6 atoms, 256 k-points): 3 s (bands at 20 k-points) and 4 s (bands at 72 k-points) on 4 vCPUs (Intel Xeon).", "r²SCANh single point with band energies (6 atoms, 5×5×5 k-mesh, bands at 2 k-points): 4 s on 16 vCPUs (AMD EPYC).", "Together these used 4.5 vCPU-minutes."]}}